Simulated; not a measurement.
{"formula": "Ag2ScInS4", "space_group": "I-4", "property": "infrared spectrum", "method": {"name": "r²SCAN, from the harmonic vibrations at Γ and the Born charges", "program": "dft", "known_error": "In our tests of r²SCAN on 200 measured infrared and Raman lines of 41 crystals, half of the frequencies were within 1.6% and nine in ten within 7%, soft ones worst, but no intensity was compared with a measurement."}, "notes": ["By symmetry, the optical modes are 3A, seen in Raman spectra alone; and 6B + 6E, seen in both Raman and infrared spectra.", "Only a few kinds of bond are examined in naming a mode's motion, so it may also stretch others.", "The lines are at their harmonic, transverse frequencies. Stability away from Γ wasn't calculated. Intensities are areas, averaged over directions and for a mole of the formula as it's written. A relative one has the largest as 100, and is null where symmetry forbids the line. Brackets give the direction of the field that is absorbed. Only the main shares of the kinetic energy are given.", "The remaining notes are on the crystal's structure and ground state.", "r²SCAN puts Cu's and Ag's filled d levels too high, so such a compound's gap is typically 0.6 to 1.1 eV too narrow, and can close."], "values": {"infrared_active_lines": 12, "strongest_line_cm-1": 345, "its_intensity_km_per_mol": 923, "total_intensity_km_per_mol": 2539, "highest_polar_longitudinal_frequency_cm-1": 392, "lines": [{"frequency_cm-1": 32, "symmetry": "E (⊥ c)", "relative_intensity": 0, "raman_active": true, "kinetic_energy": "Ag 81%"}, {"frequency_cm-1": 48, "symmetry": "B (∥ c)", "relative_intensity": 0, "raman_active": true, "kinetic_energy": "Ag 64%, In 27%"}, {"frequency_cm-1": 63, "symmetry": "B (∥ c)", "relative_intensity": 0, "raman_active": true, "kinetic_energy": "Ag 70%"}, {"frequency_cm-1": 77, "symmetry": "E (⊥ c)", "relative_intensity": 1, "raman_active": true, "kinetic_energy": "Ag 37%, In 32%, S 16%"}, {"frequency_cm-1": 133, "symmetry": "E (⊥ c)", "relative_intensity": 6, "raman_active": true, "kinetic_energy": "S 28%, Ag 26%, Sc 24%"}, {"frequency_cm-1": 159, "symmetry": "B (∥ c)", "relative_intensity": 7, "raman_active": true, "kinetic_energy": "S 36%, In 28%, Sc 23%"}, {"frequency_cm-1": 202, "symmetry": "B (∥ c)", "relative_intensity": 19, "raman_active": true, "kinetic_energy": "S 82%"}, {"frequency_cm-1": 206, "symmetry": "E (⊥ c)", "relative_intensity": 19, "raman_active": true, "kinetic_energy": "S 85%"}, {"frequency_cm-1": 230, "symmetry": "A", "relative_intensity": null, "raman_active": true, "kinetic_energy": "S 100%"}, {"frequency_cm-1": 272, "symmetry": "A", "relative_intensity": null, "raman_active": true, "kinetic_energy": "S 100%"}, {"frequency_cm-1": 287, "symmetry": "E (⊥ c)", "relative_intensity": 48, "raman_active": true, "kinetic_energy": "S 76%, In 18%", "motion": "stretches In–S"}, {"frequency_cm-1": 301, "symmetry": "B (∥ c)", "relative_intensity": 4, "raman_active": true, "kinetic_energy": "S 79%, In 16%", "motion": "stretches In–S"}, {"frequency_cm-1": 334, "symmetry": "A", "relative_intensity": null, "raman_active": true, "kinetic_energy": "S 100%"}, {"frequency_cm-1": 345, "symmetry": "E (⊥ c)", "relative_intensity": 100, "raman_active": true, "kinetic_energy": "S 57%, Sc 43%", "motion": "stretches Sc–S"}, {"frequency_cm-1": 349, "symmetry": "B (∥ c)", "relative_intensity": 71, "raman_active": true, "kinetic_energy": "S 58%, Sc 41%", "motion": "stretches Sc–S"}]}, "structure": {"cell": {"a": 5.837, "c": 11.459}, "sites": [["Ag", "2a", 0, 0, 0], ["Ag", "2c", 0, 0.5, 0.25], ["Sc", "2b", 0, 0, 0.5], ["In", "2d", 0, 0.5, 0.75], ["S", "8g", 0.2352, 0.2489, 0.6241]], "relaxed_in": "r²SCAN", "starting_structure": "a calculated one from the Alexandria database"}, "ground_state": {"method": "r²SCAN", "program": "dft", "energy_above_hull_meV_per_atom": 75, "magnetic_order": "none"}, "notes_on_the_results": {"notes": ["The Born charges, as means over directions and each element's atoms, are 1.01 for Ag, 3.02 for Sc, 2.98 for In and −2.00 for S. A line's dipole needn't follow from the mean Born charges, since their principal values run from −3.01 to −1.28 for S."]}, "run_times": {"this_property": ["r²SCAN DFPT Γ-point phonons, permittivity and Born charges with their ground state (8 atoms, 75 k-points, further k-points of its own for the field's response): 32 s on 16 vCPUs (Intel Xeon)."]}}